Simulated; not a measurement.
{"formula": "KAg2SbS4", "space_group": "I-42m", "property": "relaxed structure and ground state", "method": {"name": "AM05", "program": "VASP 6.6.1", "in_general": "The crystal is relaxed with density functional theory in VASP, a plane-wave PAW code, using AM05, a GGA functional, with spin. DFT starts from a learned potential's guess (PET-MAD or PET-OMat) where that lies near the starting structure, and from the starting structure too where the guess goes far. A few collinear magnetic orders are tried wherever a moment survives, and the relaxation keeps the starting symmetry unless such an order lowers it. All this is at 0 K, for perfectly ordered crystals, without zero-point energy, spin–orbit coupling, a Hubbard U or long-range dispersion forces. VASP gives the energies, forces and stresses, and our own optimiser moves the atoms and the cell, with the stress corrected for the finite cutoff."}, "values": {"volume_Å3_per_atom": 25.41, "density_g_per_cm3": 4.12, "band_gap_eV": 0.55, "least_direct_gap_eV": 1.17, "magnetic_order": "none"}, "structure": {"cell": {"a": 6.667, "c": 9.144}, "sites": [["K", "2a", 0, 0, 0], ["Ag", "4d", 0, 0.5, 0.25], ["Sb", "2b", 0, 0, 0.5], ["S", "8i", 0.2023, 0.2023, 0.3471]], "relaxed_in": "AM05", "starting_structure": "a measured one from the Crystallography Open Database", "before_relaxation": {"space_group": "I-42m", "cell": {"a": 6.886, "c": 8.438}, "sites": [["K", "2a", 0, 0, 0], ["Ag", "4d", 0, 0.5, 0.25], ["Sb", "2b", 0, 0, 0.5], ["S", "8i", 0.199, 0.199, 0.342]]}}, "measured": ["Measured at an unlisted temperature: a = 6.886 Å and c = 8.438 Å (Schimek et al., Journal of Solid State Chemistry, 1996; COD 1509659). The relaxed volume is 1.6% larger. In the measured cell, the relaxed fractional coordinates put every atom within 0.06 Å of its measured place."], "notes_on_the_results": {"notes": ["Relaxed KAg₂SbS₄: space group I-42m, 8 atoms in the primitive cell, 25.41 Å³ per atom, 4.12 g/cm³", "Neighbours: K has 8 S (4 at 3.14 and 4 at 3.70 Å) [distorted KS₈ triangular dodecahedron]. Ag has 4 S at 2.56 Å [AgS₄, with angles of 97 and 139°]. Sb has 4 S at 2.36 Å [SbS₄ tetrahedron]. S has 1 Sb at 2.36 Å, 2 Ag at 2.56 Å and 2 K at 3.14 and 3.70 Å.", "Elemental S couldn't be calculated in AM05, so there is no formation energy.", "Magnetism: no moments survive from a start with parallel spins.", "Band gap (AM05): 0.55 eV, indirect, from the zone-boundary point k = (0.5, 0, 0.5) to Γ. The least direct gap is 1.17 eV, at Γ. Here k is in the reciprocal axes of the conventional cell."]}, "run_times": {"this_calculation": ["VASP, AM05 single point, 3 runs (8 atoms): from 33 s (3×3×3 k-mesh, spin-polarised, light settings) to 2.1 min (128 k-points) on 16 vCPUs (AMD EPYC), summing to 4.0 min.", "The learned potential PET-OMat, finite-difference Hessian to precondition DFT's relaxation (8 atoms): 10 s on 4 vCPUs (AMD EPYC).", "VASP, AM05 relaxation (8 atoms, 75 k-points, 4 steps): 1.7 min on 16 vCPUs (AMD EPYC).", "VASP, AM05 single point with band energies (8 atoms, 5×5×5 k-mesh, bands at 68 k-points): 2.5 min on 16 vCPUs (AMD EPYC).", "Together these used 2.2 vCPU-hours."]}}